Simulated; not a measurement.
{"material": "amorphous Sc₂O₃ on monolayer MoTe₂", "family": "amorphous insulators on monolayer channels", "design": {"channel": "MoTe2", "host": "Sc", "guest": null, "share": 0.3, "nitrogen": 0}, "what": "one periodic stack of amorphous Sc₂O₃ and monolayer MoTe₂, with two interfaces", "formula": "Mo12Sc58H8O91Te24", "method": "A stack is periodic, with one perfect trigonal prismatic sheet of 12 formula units between the two faces of a film of the insulator. The film was melted and quenched alone by the learned potential PET-MAD, with every mass set to 25 u, and four hydrogens on each face, which extra anions balance (two H₂O in an oxide). Restraints kept it within 21 Å, the anions apart, and each hydrogen on an anion near its face. That potential, with D3's dispersion, laid the sheet on the film and set the stack's height. Then r²SCAN+rVV10 relaxed its atoms for up to about eight steps at Γ, and r²SCAN at one other k-point lined up the sheet and the film's middle by the potentials at their atoms. The insulator's edges are medians over 6 cells of the glass alone, which PET-MAD quenched and r²SCAN relaxed. They are from PBE0 with 1/ε∞ of exact exchange, in one snapshot of PET-MAD's zero-point and 300 K vibrations. The sheet is cut from the 2H crystal, as r²SCAN+rVV10 relaxes that. Its edges are the free sheet's in HSE06, each moved as spin–orbit coupling moves r²SCAN's. The code is our DFT code, but for the crystal, the spin–orbit shifts and the glass's ε∞, which are VASP's.", "check_against_measurements": {"summary": "This method failed its check, against 20 barriers for holes by photoemission on MoS₂ and WS₂ of one or more layers. A change of insulator was 1.31 eV off (root mean square), where 0.5 was allowed and predicting no change gives 1.28. The values were 1.0 eV off, and the worst, one each of TiO₂ and ZnO, 2.5 eV. Three changes of channel on silica were 0.95 eV off, against 0.57. Six conduction edges by internal photoemission were from 0.4 eV too low to 1.4 eV too high. These figures are from before hydrogen was tethered to the anions in the melt. The channel's gap, which the barrier for electrons subtracts, is unchecked, as are the density, the permittivity and the bonds.", "properties": {}}, "caveats": ["The barriers rest on the dipoles of the film's faces, which the potential and the assumed amount of hydrogen set, and the standard errors leave that out. The potential feels no long-range field, and nothing keeps a film unpolarised. So a stack's barriers are for the film's middle, between faces whose own can differ by 2 eV. An insulator that is grown on a sheet may meet it quite differently, and its screening of the sheet's gap isn't included.", "A stack has a gap if r²SCAN gives it over 0.3 eV at its one k-point. The others are averaged in, and the mean is unsound if they are the majority.", "By our own rule, a cell is partly crystallised if its cations' strongest Bragg peak is over half a perfect crystal's. Glassy ones have 0.15 to 0.4 of it, and some lie between.", "The hybrid's gaps of these glasses can miss those of real films by about 2 eV either way. Silica's is 9.9 eV against a measured 8.9 (Afanas'ev and Stesmans, 2000).", "The quick quench leaves defects in some films, such as molecules of water, or silicon with under four anions."], "this_stack": {"electron_barrier_ev": 2.081, "hole_barrier_ev": 2.323, "r2scan_gap_at_one_k_point_ev": 1.507}, "mean_of_all_stacks": {"electron_barrier_ev": 2.34, "hole_barrier_ev": 2.064, "percent_with_a_gap": 100.0}, "partly_crystallised": false, "strongest_bragg_peak_of_the_cations": 0.332, "closest_pair_across_without_hydrogen": {"atoms": "Te–O", "angstrom": 2.98}, "hydrogens_on_no_anion": 0, "oxygens_with_two_or_more_hydrogens": 1, "quench_ps": 14.1, "structure_from_learned_potential": {"lattice_angstrom": [[12.271, 0.0, 0.0], [-6.135, 10.627, 0.0], [0.0, 0.0, 23.331]], "sites_fractional": [["Mo", 0.1724, 0.6657, 0.0635], ["Te", 0.8393, 0.3311, 0.9866], ["Te", 0.8418, 0.3329, 0.1415], ["Mo", 0.3395, 0.0004, 0.0632], ["Te", 0.0065, 0.6665, 0.9867], ["Te", 0.0075, 0.6671, 0.141], ["Mo", 0.1723, 0.1642, 0.0625], ["Te", 0.8404, 0.8336, 0.9856], ["Te", 0.8412, 0.8323, 0.1411], ["Mo", 0.3411, 0.5014, 0.0627], ["Te", 0.006, 0.1652, 0.9855], ["Te", 0.0079, 0.1657, 0.1404], ["Mo", 0.5077, 0.8322, 0.0639], ["Te", 0.1727, 0.4987, 0.9863], ["Te", 0.1721, 0.4996, 0.1394], ["Mo", 0.509, 0.3323, 0.0629], ["Te", 0.1733, 0.9991, 0.9851], ["Te", 0.1739, 0.0006, 0.1409], ["Mo", 0.6745, 0.6677, 0.0631], ["Te", 0.3415, 0.3332, 0.9866], ["Te", 0.3404, 0.3312, 0.1379], ["Mo", 0.8414, 0.9989, 0.0638], ["Te", 0.5079, 0.6673, 0.9858], ["Te", 0.5076, 0.6661, 0.1407], ["Mo", 0.6747, 0.1664, 0.0643], ["Te", 0.3403, 0.8321, 0.9875], ["Te", 0.3398, 0.8332, 0.1393], ["Mo", 0.8418, 0.4994, 0.0639], ["Te", 0.5086, 0.1653, 0.9863], ["Te", 0.507, 0.1645, 0.14], ["Mo", 0.0078, 0.8341, 0.0636], ["Te", 0.6752, 0.4999, 0.9867], ["Te", 0.675, 0.5007, 0.1396], ["Mo", 0.0062, 0.3312, 0.0633], ["Te", 0.6744, 0.9993, 0.9876], ["Te", 0.6746, 0.9989, 0.1409], ["O", 0.7906, 0.7725, 0.7967], ["Sc", 0.0366, 0.502, 0.7839], ["Sc", 0.4769, 0.4617, 0.2969], ["Sc", 0.1276, 0.0355, 0.8126], ["Sc", 0.9592, 0.5501, 0.4623], ["Sc", 0.5042, 0.7881, 0.8259], ["O", 0.9118, 0.6593, 0.5151], ["Sc", 0.3145, 0.4034, 0.4118], ["O", 0.3912, 0.4926, 0.5466], ["Sc", 0.7401, 0.5087, 0.5621], ["O", 0.7773, 0.4744, 0.4349], ["O", 0.6858, 0.8079, 0.4632], ["Sc", 0.2315, 0.6179, 0.431], ["Sc", 0.8262, 0.7938, 0.6159], ["O", 0.6353, 0.1067, 0.8692], ["Sc", 0.3646, 0.3059, 0.5495], ["O", 0.0024, 0.9071, 0.4298], ["Sc", 0.4445, 0.967, 0.3503], ["O", 0.8775, 0.882, 0.5381], ["O", 0.669, 0.8975, 0.8649], ["O", 0.0763, 0.3824, 0.5785], ["O", 0.2149, 0.0296, 0.6264], ["O", 0.2496, 0.7707, 0.3937], ["O", 0.7765, 0.5601, 0.7625], ["Sc", 0.9991, 0.1544, 0.3273], ["Sc", 0.8219, 0.5786, 0.3522], ["Sc", 0.1283, 0.4041, 0.6657], ["O", 0.9446, 0.713, 0.2981], ["O", 0.2992, 0.6089, 0.6197], ["O", 0.9995, 0.8131, 0.6176], ["O", 0.1209, 0.2401, 0.3934], ["Sc", 0.2727, 0.7102, 0.6924], ["O", 0.0953, 0.8599, 0.8304], ["O", 0.4152, 0.1074, 0.3158], ["O", 0.7014, 0.3684, 0.6886], ["O", 0.1099, 0.0014, 0.7293], ["O", 0.047, 0.482, 0.403], ["Sc", 0.8355, 0.7568, 0.4685], ["O", 0.4601, 0.8319, 0.6651], ["O", 0.1303, 0.6163, 0.5091], ["Sc", 0.4203, 0.1556, 0.4594], ["Sc", 0.0781, 0.9703, 0.5659], ["Sc", 0.1176, 0.7276, 0.3245], ["O", 0.9784, 0.0549, 0.8305], ["O", 0.6892, 0.2684, 0.5797], ["O", 0.07, 0.2272, 0.7001], ["Sc", 0.0435, 0.2193, 0.7856], ["O", 0.1065, 0.5411, 0.7044], ["Sc", 0.6264, 0.599, 0.7793], ["Sc", 0.1737, 0.8777, 0.4303], ["O", 0.8848, 0.3508, 0.4857], ["O", 0.5526, 0.8762, 0.3813], ["O", 0.2154, 0.795, 0.6254], ["Sc", 0.6161, 0.7324, 0.3791], ["O", 0.2217, 0.2318, 0.7893], ["O", 0.4131, 0.1627, 0.5445], ["O", 0.6307, 0.1242, 0.3426], ["O", 0.5306, 0.3436, 0.2538], ["Sc", 0.2595, 0.1127, 0.3345], ["Sc", 0.1369, 0.8765, 0.6844], ["O", 0.0035, 0.708, 0.7208], ["O", 0.0173, 0.071, 0.6166], ["O", 0.6009, 0.1654, 0.7604], ["O", 0.9689, 0.1417, 0.484], ["O", 0.8465, 0.9856, 0.3463], ["Sc", 0.3321, 0.9858, 0.5824], ["O", 0.2401, 0.302, 0.6108], ["Sc", 0.856, 0.5543, 0.6807], ["O", 0.4831, 0.0739, 0.6412], ["O", 0.5777, 0.268, 0.414], ["Sc", 0.0683, 0.706, 0.5683], ["O", 0.16, 0.9079, 0.342], ["O", 0.56, 0.7008, 0.599], ["O", 0.8544, 0.1184, 0.7566], ["Sc", 0.8829, 0.0957, 0.6635], ["O", 0.3003, 0.8868, 0.731], ["O", 0.5064, 0.5646, 0.4231], ["O", 0.1702, 0.8881, 0.5215], ["O", 0.3898, 0.2363, 0.6933], ["Sc", 0.5202, 0.9114, 0.4697], ["O", 0.4132, 0.3298, 0.4637], ["O", 0.418, 0.8918, 0.8529], ["O", 0.0041, 0.6828, 0.4001], ["O", 0.7003, 0.0664, 0.4576], ["O", 0.5438, 0.4009, 0.7981], ["Sc", 0.7916, 0.9942, 0.5126], ["Sc", 0.586, 0.2693, 0.3233], ["O", 0.5658, 0.6253, 0.7048], ["Sc", 0.7812, 0.2237, 0.7257], ["O", 0.9142, 0.2973, 0.6647], ["O", 0.5166, 0.6467, 0.3074], ["Sc", 0.2746, 0.9021, 0.8141], ["Sc", 0.0673, 0.212, 0.5625], ["O", 0.1962, 0.426, 0.4695], ["Sc", 0.5415, 0.6435, 0.5084], ["O", 0.3092, 0.4645, 0.2571], ["Sc", 0.6315, 0.0787, 0.5896], ["Sc", 0.542, 0.2652, 0.6396], ["O", 0.0818, 0.057, 0.3069], ["O", 0.8571, 0.376, 0.7785], ["O", 0.3185, 0.0777, 0.8197], ["Sc", 0.3873, 0.2428, 0.7774], ["O", 0.2501, 0.0814, 0.4203], ["O", 0.306, 0.4654, 0.7026], ["Sc", 0.726, 0.0428, 0.3744], ["O", 0.4834, 0.6104, 0.8214], ["Sc", 0.7915, 0.9415, 0.8048], ["O", 0.6246, 0.4684, 0.3444], ["O", 0.4464, 0.9387, 0.5448], ["Sc", 0.3323, 0.6255, 0.2985], ["O", 0.6856, 0.0655, 0.67], ["O", 0.8897, 0.2355, 0.3747], ["Sc", 0.4446, 0.7827, 0.5822], ["Sc", 0.8806, 0.3341, 0.5823], ["O", 0.8431, 0.137, 0.5774], ["O", 0.9107, 0.5172, 0.6001], ["O", 0.7929, 0.8978, 0.6699], ["O", 0.1207, 0.4057, 0.8063], ["Sc", 0.3121, 0.5152, 0.7824], ["Sc", 0.4393, 0.52, 0.6372], ["Sc", 0.0137, 0.3119, 0.4433], ["O", 0.5309, 0.4032, 0.5971], ["Sc", 0.2376, 0.5237, 0.5439], ["Sc", 0.7577, 0.2946, 0.4173], ["Sc", 0.6084, 0.8015, 0.6842], ["O", 0.6707, 0.5818, 0.5032], ["O", 0.6017, 0.883, 0.7578], ["Sc", 0.0929, 0.0955, 0.4454], ["O", 0.8063, 0.3957, 0.3328], ["Sc", 0.5924, 0.4516, 0.4318], ["O", 0.7832, 0.719, 0.3811], ["Sc", 0.5126, 0.9979, 0.7135], ["O", 0.7618, 0.6113, 0.6298], ["O", 0.6275, 0.9195, 0.5522], ["O", 0.2988, 0.5478, 0.3724], ["O", 0.3165, 0.6775, 0.7763], ["O", 0.9965, 0.6095, 0.8377], ["Sc", 0.6853, 0.3717, 0.774], ["Sc", 0.9306, 0.7226, 0.7942], ["Sc", 0.9827, 0.4168, 0.3229], ["O", 0.3982, 0.7042, 0.4964], ["O", 0.1278, 0.5784, 0.2924], ["O", 0.3556, 0.8165, 0.2883], ["O", 0.354, 0.3197, 0.3438], ["Sc", 0.1944, 0.1637, 0.6754], ["O", 0.0341, 0.3048, 0.2758], ["O", 0.1722, 0.1452, 0.5216], ["O", 0.42, 0.9934, 0.4338], ["Sc", 0.9657, 0.8725, 0.3406], ["H", 0.4796, 0.2834, 0.2249], ["H", 0.3657, 0.8436, 0.2486], ["H", 0.1202, 0.3532, 0.2617], ["H", 0.3063, 0.4641, 0.2158], ["H", 0.6262, 0.1275, 0.8292], ["H", 0.4854, 0.9733, 0.8679], ["H", 0.6654, 0.0459, 0.8668], ["H", 0.0256, 0.6386, 0.876]]}, "structure_after_r2scan": {"lattice_angstrom": [[12.271, 0.0, 0.0], [-6.135, 10.627, 0.0], [0.0, 0.0, 23.331]], "sites_fractional": [["Mo", 0.0915, 0.6601, 0.0527], ["Te", 0.7597, 0.3291, 0.9757], ["Te", 0.7617, 0.3294, 0.1303], ["Mo", 0.2597, 0.9957, 0.0518], ["Te", 0.9249, 0.6616, 0.976], ["Te", 0.9267, 0.661, 0.1308], ["Mo", 0.0913, 0.1604, 0.0507], ["Te", 0.7636, 0.8296, 0.9745], ["Te", 0.7606, 0.8271, 0.1303], ["Mo", 0.2605, 0.4963, 0.0508], ["Te", 0.9237, 0.16, 0.974], ["Te", 0.9277, 0.1612, 0.1295], ["Mo", 0.4247, 0.8282, 0.0534], ["Te", 0.0918, 0.4941, 0.9747], ["Te", 0.0942, 0.494, 0.1292], ["Mo", 0.4285, 0.3293, 0.0506], ["Te", 0.0929, 0.9942, 0.9746], ["Te", 0.0942, 0.9968, 0.1293], ["Mo", 0.5949, 0.6644, 0.0514], ["Te", 0.2601, 0.3283, 0.9735], ["Te", 0.2594, 0.3265, 0.1257], ["Mo", 0.7615, 0.9933, 0.0531], ["Te", 0.4279, 0.6656, 0.9744], ["Te", 0.4266, 0.6621, 0.1287], ["Mo", 0.5947, 0.1627, 0.0535], ["Te", 0.258, 0.8272, 0.9755], ["Te", 0.2575, 0.8285, 0.1297], ["Mo", 0.76, 0.4958, 0.0532], ["Te", 0.4297, 0.1615, 0.9744], ["Te", 0.4258, 0.1621, 0.1281], ["Mo", 0.9278, 0.8281, 0.0533], ["Te", 0.5959, 0.4975, 0.9742], ["Te", 0.5921, 0.4972, 0.1284], ["Mo", 0.9266, 0.3274, 0.0523], ["Te", 0.5939, 0.994, 0.9787], ["Te", 0.5939, 0.9945, 0.1304], ["O", 0.8058, 0.7724, 0.8005], ["Sc", 0.0544, 0.5006, 0.7901], ["Sc", 0.4944, 0.4594, 0.2972], ["Sc", 0.1435, 0.0368, 0.8146], ["Sc", 0.9782, 0.5517, 0.4644], ["Sc", 0.5217, 0.7891, 0.8293], ["O", 0.93, 0.659, 0.5177], ["Sc", 0.333, 0.4044, 0.4139], ["O", 0.4063, 0.4895, 0.5497], ["Sc", 0.7582, 0.5085, 0.5673], ["O", 0.7981, 0.4791, 0.4348], ["O", 0.7011, 0.8048, 0.4669], ["Sc", 0.2497, 0.6183, 0.4319], ["Sc", 0.8505, 0.7982, 0.6201], ["O", 0.6631, 0.1245, 0.8647], ["Sc", 0.3834, 0.3031, 0.5515], ["O", 0.0199, 0.9058, 0.433], ["Sc", 0.4622, 0.9636, 0.3535], ["O", 0.8948, 0.8802, 0.5409], ["O", 0.6869, 0.9053, 0.8672], ["O", 0.0947, 0.3816, 0.5807], ["O", 0.2351, 0.0342, 0.6293], ["O", 0.2721, 0.7743, 0.394], ["O", 0.7976, 0.56, 0.7683], ["Sc", 0.017, 0.1557, 0.3308], ["Sc", 0.8391, 0.578, 0.3534], ["Sc", 0.1411, 0.4098, 0.6686], ["O", 0.964, 0.7159, 0.3011], ["O", 0.3039, 0.613, 0.621], ["O", 0.0215, 0.8153, 0.6195], ["O", 0.1381, 0.2405, 0.3971], ["Sc", 0.2879, 0.7112, 0.6955], ["O", 0.112, 0.8621, 0.8334], ["O", 0.4337, 0.106, 0.3203], ["O", 0.7242, 0.3727, 0.6936], ["O", 0.1238, 0.002, 0.7313], ["O", 0.0651, 0.4823, 0.4052], ["Sc", 0.8516, 0.7547, 0.4724], ["O", 0.4768, 0.8297, 0.6695], ["O", 0.1487, 0.618, 0.5104], ["Sc", 0.4394, 0.1559, 0.4602], ["Sc", 0.0988, 0.9725, 0.5687], ["Sc", 0.136, 0.7306, 0.3262], ["O", 0.9957, 0.0579, 0.8316], ["O", 0.7074, 0.2721, 0.584], ["O", 0.0864, 0.2304, 0.6997], ["Sc", 0.0603, 0.2202, 0.7857], ["O", 0.1177, 0.5444, 0.7096], ["Sc", 0.6444, 0.5971, 0.7851], ["Sc", 0.1898, 0.8766, 0.4328], ["O", 0.902, 0.3524, 0.4876], ["O", 0.5709, 0.8754, 0.3841], ["O", 0.2347, 0.8, 0.6284], ["Sc", 0.6331, 0.7308, 0.3822], ["O", 0.2386, 0.2304, 0.7865], ["O", 0.4311, 0.1612, 0.5449], ["O", 0.651, 0.127, 0.3466], ["O", 0.5465, 0.3384, 0.2541], ["Sc", 0.2773, 0.112, 0.3376], ["Sc", 0.156, 0.8799, 0.6873], ["O", 0.0187, 0.715, 0.7234], ["O", 0.0304, 0.067, 0.6187], ["O", 0.6148, 0.1686, 0.76], ["O", 0.988, 0.1431, 0.4888], ["O", 0.8656, 0.9855, 0.3511], ["Sc", 0.3512, 0.9877, 0.585], ["O", 0.2635, 0.2997, 0.6143], ["Sc", 0.8785, 0.5567, 0.6847], ["O", 0.5002, 0.0747, 0.6441], ["O", 0.5982, 0.2715, 0.4158], ["Sc", 0.0882, 0.7076, 0.5708], ["O", 0.1787, 0.9097, 0.3448], ["O", 0.5695, 0.694, 0.6037], ["O", 0.8717, 0.1196, 0.7571], ["Sc", 0.896, 0.0929, 0.6661], ["O", 0.3169, 0.8883, 0.7343], ["O", 0.5237, 0.5641, 0.4264], ["O", 0.1881, 0.8885, 0.524], ["O", 0.4107, 0.2398, 0.6982], ["Sc", 0.5383, 0.9086, 0.4734], ["O", 0.4318, 0.3298, 0.4653], ["O", 0.4435, 0.9023, 0.8518], ["O", 0.0273, 0.6862, 0.4025], ["O", 0.7187, 0.0609, 0.4612], ["O", 0.5641, 0.4006, 0.804], ["Sc", 0.8091, 0.993, 0.517], ["Sc", 0.6028, 0.2678, 0.3249], ["O", 0.5818, 0.6158, 0.7092], ["Sc", 0.7984, 0.2269, 0.7272], ["O", 0.9309, 0.3024, 0.6671], ["O", 0.5343, 0.6435, 0.3103], ["Sc", 0.2911, 0.9031, 0.8176], ["Sc", 0.0889, 0.2125, 0.5672], ["O", 0.2153, 0.4297, 0.4707], ["Sc", 0.5579, 0.6412, 0.5123], ["O", 0.3297, 0.4671, 0.2567], ["Sc", 0.6501, 0.0795, 0.5926], ["Sc", 0.5632, 0.2668, 0.6467], ["O", 0.0987, 0.0572, 0.3121], ["O", 0.8755, 0.373, 0.7843], ["O", 0.3335, 0.0781, 0.8231], ["Sc", 0.4073, 0.2435, 0.7823], ["O", 0.2668, 0.081, 0.4232], ["O", 0.3208, 0.4704, 0.7034], ["Sc", 0.7439, 0.0423, 0.3779], ["O", 0.5021, 0.6117, 0.8248], ["Sc", 0.8071, 0.9431, 0.8055], ["O", 0.6415, 0.4672, 0.3453], ["O", 0.4663, 0.939, 0.5484], ["Sc", 0.3521, 0.6259, 0.299], ["O", 0.7021, 0.0672, 0.6733], ["O", 0.9084, 0.2357, 0.3773], ["Sc", 0.4604, 0.7818, 0.5865], ["Sc", 0.898, 0.3348, 0.584], ["O", 0.8559, 0.1378, 0.5808], ["O", 0.9295, 0.5191, 0.6033], ["O", 0.8067, 0.8961, 0.6734], ["O", 0.1418, 0.4056, 0.8079], ["Sc", 0.332, 0.5169, 0.7844], ["Sc", 0.4589, 0.5094, 0.6409], ["Sc", 0.0318, 0.312, 0.4467], ["O", 0.5485, 0.4026, 0.6024], ["Sc", 0.2555, 0.5259, 0.546], ["Sc", 0.7785, 0.2988, 0.4169], ["Sc", 0.6216, 0.7914, 0.6879], ["O", 0.6876, 0.5787, 0.5066], ["O", 0.6223, 0.879, 0.7607], ["Sc", 0.1093, 0.0952, 0.4485], ["O", 0.8277, 0.3977, 0.3346], ["Sc", 0.6117, 0.453, 0.4337], ["O", 0.7996, 0.7171, 0.3845], ["Sc", 0.528, 0.9967, 0.7159], ["O", 0.7831, 0.6148, 0.6338], ["O", 0.6457, 0.9164, 0.5573], ["O", 0.3175, 0.5483, 0.3735], ["O", 0.3352, 0.6792, 0.7794], ["O", 0.0201, 0.6152, 0.8412], ["Sc", 0.707, 0.3737, 0.78], ["Sc", 0.947, 0.7252, 0.798], ["Sc", 0.0046, 0.4188, 0.3249], ["O", 0.417, 0.7038, 0.4995], ["O", 0.1487, 0.5814, 0.2954], ["O", 0.3811, 0.8173, 0.2875], ["O", 0.3714, 0.3191, 0.3454], ["Sc", 0.2158, 0.1683, 0.6809], ["O", 0.0588, 0.3074, 0.279], ["O", 0.1916, 0.147, 0.5243], ["O", 0.441, 0.9938, 0.4366], ["Sc", 0.9824, 0.8735, 0.3445], ["H", 0.4953, 0.277, 0.2255], ["H", 0.3927, 0.8479, 0.2485], ["H", 0.1454, 0.356, 0.2653], ["H", 0.3129, 0.4493, 0.2163], ["H", 0.6462, 0.1366, 0.8242], ["H", 0.512, 0.985, 0.8644], ["H", 0.691, 0.0621, 0.864], ["H", 0.0688, 0.6666, 0.8729]]}, "definitions": "The barrier for holes is the channel's valence edge less the insulator's, and that for electrons is the insulator's conduction edge less the channel's. By our own rule, the glass's valence edge passes over one filled level for every 20 anions, which in oxides usually puts it 0.2 to 0.7 eV under the highest, and with nitrogen can put it further. Its conduction edge passes over up to as many empty levels that are spread over fewer than ten atoms.", "run_times": ["r²SCAN and HSE06 on the channel in our DFT code, 2 runs (3 to 12 atoms): 17 to 235 s each on 16 vCPUs (AMD EPYC, Intel Xeon).", "melt, quench and vibrations of the glass with PET-MAD, 6 runs (105 atoms): 959 to 2,937 s each on 4 vCPUs (AMD EPYC, Intel Xeon).", "r²SCAN relaxation of the glass in our DFT code, 6 runs (105 atoms): 75 to 466 s each on 16 vCPUs (AMD EPYC, Intel Xeon).", "levels of the glass in our DFT code, once with HSE06 and twice with dielectric-dependent PBE0, 6 runs (105 atoms): 253 to 497 s each on 16 vCPUs (AMD EPYC).", "melt and quench of the film with PET-MAD, 16 runs (157 atoms): 1,163 to 3,237 s each on 4 vCPUs (AMD EPYC, Intel Xeon).", "relaxation of the sheet on the film with PET-MAD and D3, 16 runs (193 atoms): 324 to 1,124 s each on 4 vCPUs (AMD EPYC, Intel Xeon).", "r²SCAN+rVV10 relaxation of the stack in our DFT code, 16 runs (193 atoms): 97 to 194 s each on 16 vCPUs (AMD EPYC)."]}